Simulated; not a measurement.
{"material": "amorphous Ge₉Se₇₅S₁₆", "nominal_atomic_percent": {"Ge": 9.0, "S": 16.0, "Se": 75.0}, "how_its_cells_were_made": "A learned potential (a NEP) cooled 6 melts of about 100 atoms (starting temperature 1200 K) at 0.7 K/ps, under 0.3 GPa, and another, PET-MAD, annealed them. VASP, in r²SCAN+rVV10 without spin, then relaxed each glass's atoms and volume at 0 K. The melts were cooled under a load, which was chosen to bring six trial glasses near their measured densities. So fast a quench leaves more disorder than a real glass has, and the composition may really crystallise or unmix.", "cell": "Number 4 of 6. One cell's values scatter about the glass's.", "atoms_in_the_cell": {"Ge": 9, "S": 16, "Se": 75}, "structure": {"method": "A learned potential's quench, last relaxed in r²SCAN+rVV10 by our DFT code.", "cubic_cell_side_angstrom": 14.357, "positions_angstrom": {"Ge": [[10.72, 12.9, 2.31], [7.31, 0.76, 11.72], [7.35, 11.89, 10.58], [12.77, 2.49, 5.5], [13.52, 1.76, 12.3], [5.45, 2.07, 4.33], [7.63, 13.75, 4.04], [9.98, 5.32, 2.19], [13.33, 1.17, 2.72]], "S": [[0.04, 2.43, 1.22], [6.45, 1.11, 13.76], [1.95, 11.79, 1.6], [0.31, 3.24, 11.01], [9.42, 14.23, 1.04], [12.85, 11.17, 8.86], [0.6, 0.06, 12.75], [7.5, 1.6, 3.59], [3.36, 7.84, 3.41], [8.5, 5.15, 3.87], [11.96, 12.08, 7.26], [2.32, 3.17, 7.18], [1.08, 9.53, 10.02], [8.6, 13.28, 11.82], [10.33, 1.75, 12.55], [11.73, 0.69, 11.44]], "Se": [[0.99, 7.77, 6.6], [13.45, 9.73, 14.18], [3.87, 10.4, 13.05], [0.51, 2.0, 8.0], [3.88, 3.81, 10.25], [8.92, 3.55, 0.94], [1.97, 9.42, 7.99], [7.78, 9.64, 4.65], [2.65, 4.87, 8.44], [2.92, 12.68, 3.44], [10.06, 7.01, 11.51], [5.71, 0.54, 9.97], [3.06, 2.06, 13.67], [13.02, 13.33, 1.91], [6.37, 3.07, 7.51], [0.37, 1.42, 4.62], [3.34, 6.55, 0.17], [5.48, 4.1, 5.59], [13.08, 10.09, 4.5], [13.75, 12.7, 10.19], [4.6, 0.26, 5.63], [2.91, 8.56, 1.38], [6.94, 6.03, 10.62], [11.22, 10.47, 13.98], [13.42, 4.86, 8.23], [2.48, 0.65, 11.78], [9.81, 7.3, 0.9], [5.18, 2.89, 13.21], [13.44, 7.43, 0.09], [6.2, 10.23, 13.61], [11.51, 5.15, 11.44], [6.69, 6.77, 8.38], [6.58, 13.46, 6.16], [1.91, 5.09, 1.32], [12.33, 5.16, 2.74], [4.7, 5.71, 11.29], [5.12, 12.7, 10.6], [7.63, 6.79, 0.23], [6.71, 8.96, 2.69], [8.19, 4.83, 13.43], [2.76, 11.29, 5.32], [10.32, 8.63, 8.23], [12.82, 4.87, 5.97], [4.62, 8.03, 8.59], [1.59, 12.98, 9.35], [11.43, 4.09, 9.36], [11.14, 8.77, 10.43], [3.13, 12.33, 14.16], [8.62, 3.57, 7.53], [13.47, 12.13, 5.66], [8.12, 9.43, 8.34], [9.52, 1.58, 6.46], [9.3, 6.33, 5.58], [5.45, 7.06, 3.2], [13.16, 8.5, 6.21], [11.66, 1.39, 7.33], [1.87, 7.99, 11.34], [11.35, 2.18, 3.55], [3.73, 2.23, 2.7], [4.69, 8.17, 6.24], [10.44, 10.59, 1.84], [2.94, 4.41, 3.3], [9.8, 8.44, 4.7], [8.51, 11.82, 8.52], [7.18, 9.7, 11.54], [8.84, 2.5, 11.09], [13.04, 7.38, 2.51], [12.64, 2.8, 14.26], [4.94, 10.49, 5.89], [1.19, 14.18, 7.37], [0.87, 4.84, 12.42], [6.4, 12.57, 2.41], [14.15, 6.72, 11.44], [7.85, 12.82, 0.46], [9.87, 13.09, 4.55]]}}, "density": {"method": "The volume that VASP's r²SCAN+rVV10 gave after the learned potential's quench.", "known_error": "It was about 4% under the measured density in 32 chalcogenide glasses and films.", "g_per_cm3": 3.98}, "thermal_conductivity": {"method": "Calculated by the harmonic theory of Allen and Feldman, in r²SCAN+rVV10 without spin, by our plane-wave PAW DFT code. That relaxed the cell's atoms again at its volume, to 0.003 eV/Å, and found its force constants by perturbation theory, at 300 eV and Γ. They were interpolated to 4×4×4 wavevectors, with the long-ranged forces of the Born charges. A mode's diffusivity sums its couplings to the others by the heat flux, and we gave that sum's delta function a Gaussian's standard deviation of 0.39 meV, which is four spacings of the lower half of the modes. The modes have Bose–Einstein statistics, and the structure is frozen at every temperature. Anharmonicity, the long free paths of sound waves, any electrons' heat and a film's interfaces are left out.", "known_error": "It usually reads low, and it failed its check on changes. For about 35 chalcogenide glasses and films at room temperature, it gave a median of about 0.75 of the measured value, and 0.6 to 1.15 for eight in ten. Most bulk selenides read about 0.7, as did Ge₂Sb₂Te₅, the best-measured film, while one laboratory's films and two Te-rich glasses mostly read high. It followed the changes among bulk Ge–Ga–Se glasses, but among like tellurides it did worse than assuming none. Other temperatures are unchecked, and many such glasses soften or crystallise below 600 K.", "at_300_k_w_per_m_k": 0.132, "along_x_y_and_z_at_300_k_w_per_m_k": [0.125, 0.142, 0.129], "by_temperature_w_per_m_k": {"100 K": 0.122, "150 K": 0.128, "200 K": 0.13, "250 K": 0.131, "300 K": 0.132, "400 K": 0.132, "500 K": 0.133, "600 K": 0.133}}, "dielectric_response": {"method": "Perturbation theory in r²SCAN+rVV10 by our DFT code, on one shifted k-point, with the ions' part from the harmonic modes at Γ. One soft mode can dominate that part in a cell.", "known_error": "These weren't checked against measurements, and defect levels in a quenched cell's gap can inflate them. In 99 chalcogenide cells the electronic constant was a median 6% above that of a method in VASP, and the static one 9%.", "electronic_dielectric_constant": 6.75, "static_dielectric_constant": 8.31, "mean_born_charges_e": {"Ge": 2.42, "S": -0.65, "Se": -0.15}}, "run_times": ["r²SCAN+rVV10 relaxation, perturbation theory with a field and Allen–Feldman sums in our DFT code (100 atoms): 1,513 s on 16 vCPUs (Intel Xeon)."]}